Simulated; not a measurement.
{"film": "Ni2Si", "face": "δ-Ni₂Si(100)", "precursor": "NiCp(NO)", "co_reactants": ["Si3H8"], "abbreviations": {"CpH": "cyclopentadiene, C5H6", "Cp": "cyclopentadienyl, C5H5"}, "about": "A calculated cycle of thermal atomic layer deposition (ALD), in growth on one face of the film itself, so it says nothing of nucleation on another material. Its values are calculated, and use a measurement only where they say so. The precursor and the process may never have been tried, and volatility wasn't calculated. * marks an adsorbed species, (g) a gas and (s) a solid. Formulas show which atoms are joined, and no multiple bonds.", "caveat": "In rev-vdW-DF2's tests of this slab with Cl, CO and an adatom, a finer k-mesh than the energies' moved an energy of adsorption by up to 0.007 eV (0.5%), a wider cell (where the site was the same) by 0.009 eV (0.7%), and more held layers by 0.07 eV (5.0%), where the percentages are of those energies' mean size. The film is taken to be this form of the crystal, though it may grow in another, or be amorphous.", "series": ["Thermal ALD on δ-Ni₂Si(100) with Si3H8, in which the metal's precursor changes", "Thermal ALD on δ-Ni₂Si(100) from NiCp(NO), in which the co-reactant changes", "Thermal ALD from NiCp(NO) and Si3H8, in which the film or its face changes"], "conditions": "NiCp(NO) at 10 Pa for 2 s, then Si3H8 at 100 Pa for 10 s, each followed by 5 s in vacuum.", "method": {"slab": "The slab was cut from the crystal at rev-vdW-DF2's lattice (a = 5.016, b = 3.715, c = 7.040 Å), and is 6.9 Å thick, with its lowest 44% of atoms held and Ni outermost. In rev-vdW-DF2 it had the lowest surface energy, by only 1 to 3%, of 57 endings of 9 low-index faces that aren't polar, each in its smallest cell, at chemical potentials midway between those of the film's equilibria with its two neighbouring solids.", "dft": "Plane-wave PAW DFT in our DFT code. Each adsorbed fragment and each step was calculated alone on a slab about 11 to 14 Å wide. Learned potentials proposed poses and paths, and rev-vdW-DF2 gave the structures and the adsorbates' harmonic vibrations. r²SCAN+rVV10, optB88-vdW and RPBE are single points on those. optB88-vdW is close kin to rev-vdW-DF2, so their agreement shows little. RPBE has no dispersion, and can leave a molecule unbound on those structures, which acts as a false barrier to its landing, so its kinetics means little for bulky precursors.", "network": "The steps were listed by rule: the loss of each ligand, the scissions of small fragments, chosen transfers of H and of ligands, and the ways to volatile products. A step outside that list may be faster. A metal complex or silane that any of our cycles doses is taken only in the pose in which it lands, even where a step makes it on the face. Some have a form that is lower by 0.2 to about 2 eV, so such a step can be far too slow. A larger ligand breaks down only by the one or two routes that a rough search with the learned potential PET-MAD found easiest, and takes H in one order. That choice matters: for one Ru precursor, adding other cycles' carbon fragments cut the growth 7 to 600 times, and the precursor's own deposition thousands of times.", "rates": "Harmonic transition-state theory, on the adsorbates' own modes less a saddle's lowest, with those under 50 cm⁻¹ raised to that, and ideal gases with their full entropy. There's no tunnelling, and equivalent paths count once. Diffusion and a molecule's landing in its adsorbed state are assumed to have no barrier. An atom joins or leaves a solid, with no barrier, as a bare adatom. On a flat face a lone one usually lies well above the solid, so the last ligand may leave more easily at a real step or island. A metal atom can also do so with one of the face's O, as at a kink, and in a further run with one halogen. Either can give etching, which may or may not be real. Where DFT's layers of a compound film's own elements, or of Al or Zn, gather into islands, atoms also pass straight between those and the solids, which can speed etching as well as growth, though a step's values are a lone adatom's. Other atoms first have to leave theirs.", "simulation": "Our own mean-field rate equations, with 15 sites a nm² and nothing fitted to measurements, ran from the clean face for up to 100 cycles. Residues can go on building up for thousands, so even a growth that isn't marked as still changing may later fall, or stop. By-products never return, one with a metal, Si or B but no C or H leaves no faster than its vapour pressure in that functional allows (where it isn't also a reactant, and the calculated solids and 100 Pa of O2 can make it up; RPBE's is often many powers of ten above the others', and can give false etching), and the face keeps its structure. In a cycle, residues stay on top and block the face, and a solid that their chemical potentials favour is only noted. The precursor was also run by itself, on the steps that all its cycles on this face share, and once more with its metal's carbides, nitrides, oxides and phosphides free to grow and one atomic layer of the film within reach. Any carbon of its own can also become graphite, with no barrier, in a third such run, and in no other. In those three its own O, and its N except on a nitride, are crowded as its other fragments are. No other solid has a surface of its own, so the model can miss the growth of an oxide that ends a real window. The cycles ended sooner only where they repeated exactly, or were very slow to integrate. Any others are marked as still changing if their deposit varied by over 5% plus 0.005 atoms a nm² in the last 30, unless they swing. A swing's mean can depend on the time steps. The metal and each calculated compound of the film's two elements can grow, with no barrier to nucleation or to mixing, though a bare metal atom reaches a compound only through its pure solid, and one atomic layer of the earlier film can react in each cycle, or in the whole of a reactant's run by itself. Many windows rest on that depth. Si or B that nothing takes up stays adsorbed, so its dose limits itself by assumption. Bare foreign adatoms that are under 1e-20 a site name no solid, unless the face also holds islands of them, or bare carbon chains.", "crowding": "A fragment's binding weakens as in DFT's layers of it, or of one with the same two or more atoms other than H, and steeply beyond the densest, which a small cell can make too sharp for a large ligand. Any other, and NH3, is raised by the layer's spreading pressure times its van der Waals footprint, and if it's volatile by at most its binding. Any attraction in DFT's layers is left out, unless single atoms gather into islands. A gas with a calculated vapour pressure counts as volatile above 1e-4 Pa, a sharp switch that can itself start or stop the growth. Only this cycle's own layers lend their curves, so another cycle on this face may crowd the same fragment differently. A molecule that may lie on top of the layer takes almost no room, so one that evaporates slowly can pile up past a layer. A metal complex's saddle is raised as its reactants are, and any other by the mean of its two sides. There are no hydrogen bonds between unlike species, so NH3 and H2O are hindered too much. In 5678 of our rev-vdW-DF2 calculations of a fragment or a saddle in a layer of another, made after this rule was chosen, the mean rise was 0.52 eV, and 0.80 eV by this rule, whose mean error was 0.50 eV (77% of the rises' mean size). 40% of those layers were of O, CO, Cl or F, and 75% on pure metals. A full layer can jam, since a step's products need their whole size in it, which can give a false lack of growth. Growth can be very sensitive to those sizes: making one residue 7% smaller cut one cycle's a hundredfold, and giving fragments that differ only in H their own sizes, in place of one, moved some onsets by over 200 K, in several functionals alike. The model also assumes that H crowds only H, that bare metal atoms crowd only each other, that a co-reactant's own O, N, halogen, Si, B, Al or Zn species crowd only each other (but for O beside a halide or oxide precursor), and that all the rest crowd each other. In DFT's layers those groups do crowd each other. The assumption stands in for a real layer's defects and for reactions on top of it, so the groups' amounts can add up to more than a real face holds. One further run has a single group. Where a layer was calculated in two cells, and its lone fragment binds more strongly in the wider one than in the narrower, that gain counts as part of the crowding here, also for the fragments that take its curve, and so isn't in the printed steps."}, "checks_against_measurements": ["This model missed our pass mark against published processes (70% of each outcome right, and temperatures within 50 K, better than guessing their median and 75% in order). So did an earlier version, whose cases guided its changes. It ran at its own doses, on flat faces, and is fitted to no case, but wasn't built blind to any. Growth counted, self-limited or not, at any temperature that the paper tried, unless one foreign solid stayed favoured. The figures are rev-vdW-DF2's. Its new cases are too few for a pass. Of 6 processes that grew the metal, it grew it in 3, but all of those are just old cases with one more dose. In 6 that grew an oxide or a nitride, it grew no metal, but nothing else either. For 7 precursors, its temperatures of decomposition were a mean 219 K from the published ones (42% of the absolute temperature; +162 K with its sign), or 120 K (23%; +40 K) if their carbon can become graphite, against 85 K for guessing their median. Many of the published ones are only upper bounds, and one is disputed. On the old cases, which are no test of the changes, it grew the metal in 19 of the 24 that did (RPBE in 4, and rev-vdW-DF2 in 2 if every adsorbate crowds every other), and wrongly in 3 of the 11 that didn't. It was off by 78 K (16%; +58 K) in 18 lowest reported temperatures of growth, against 47 K for guessing, and by 267 K (50%; +255 K) in 8 of decomposition, or 126 K (24%; +37 K) with graphite, against 86 K. Temperatures outside 50 to 650 °C count as those ends, and without graphite 9 of the 15 precursors didn't decompose below 650 °C. Most of the processes that grew the metal burn the ligands of Ru, Rh or Ir, and none confirms the model's growth from a chloride, or of a silicide or an aluminide.", "Against the tabulated enthalpies of 26 whole reactions of 12 precursors (halides, carbonyls and RuO₄), for each molecule of precursor, the mean absolute error was 1.57 eV (47% of the mean size) in rev-vdW-DF2, 1.59 (47%) in r²SCAN+rVV10, 1.94 (57%) in optB88-vdW and 1.76 (52%) in RPBE. Every one was too far uphill in every method, so the methods' spread doesn't show this error. VASP repeated three of them in all but RPBE, and was a further 0.05 to 0.36 eV uphill (2% to 13% of the error). In rev-vdW-DF2, 93 differences between them of over 0.3 eV (5.1 on average) were 15% off, and 95% had the right sign. So rev-vdW-DF2 missed our pass mark (0.5 eV and 15%). For 3 that burn two precursors' ligands, the mean absolute error was 5.53 eV (8.9% of the mean size) in rev-vdW-DF2, 4.46 (7.1%) in r²SCAN+rVV10, 5.67 (9.1%) in optB88-vdW and 4.88 (7.8%) in RPBE. So rev-vdW-DF2 missed our pass mark (the same).", "Against 15 barriers of small molecules on Ru, Rh, Ir and NiAl, derived from measurements (three are those of functionals that match molecular beams, one of them RPBE), the mean absolute error was 0.41 eV (46% of the mean size) in rev-vdW-DF2, 0.50 (55%) in r²SCAN+rVV10, 0.35 (39%) in optB88-vdW and 0.16 (18%) in RPBE. On average rev-vdW-DF2 put the 7 from the gas 0.56 eV (77%) too low, the 5 splittings on the surface 0.29 eV (31%) too low and the 3 recombinations 0.28 eV (22%) too high. In rev-vdW-DF2, 29 differences between them of over 0.2 eV (0.87 on average) were 58% off, and 86% had the right sign. So rev-vdW-DF2 missed our pass mark (0.2 eV and 25%, with differences under 50% off and 85% right in sign). RPBE met it. Trends between faces are barely tested. No measured case had a halogen, a precursor or a large ligand, or was on Mo or a silicide.", "Against 9 binding energies of H, O and small molecules on Ru, Rh and Ir, derived from measurements, the mean absolute error was 0.33 eV (29% of the mean size) in rev-vdW-DF2, 0.49 (43%) in r²SCAN+rVV10, 0.33 (29%) in optB88-vdW and 0.29 (25%) in RPBE. In rev-vdW-DF2, all of them were too strong. RPBE's error is mostly that of NH₃ and two alkanes, which it binds too weakly or not at all. In rev-vdW-DF2, 7 differences between them of over 0.2 eV (0.61 on average) were 25% off, and 100% had the right sign. So rev-vdW-DF2 missed our pass mark (0.2 eV and 25%, with differences under 50% off and 85% right in sign). Trends between faces are barely tested. No measured case had a halogen, a precursor or a large ligand, or was on Mo or a compound."], "this_network": {"fragments": 82, "steps": {"with a saddle": 112, "with no saddle on their lowest proposed path": 2, "with an estimated top": 2}, "layers": 22}, "how_steps_are_given": "Each functional's list is the reaction energy and the barrier (electronic, in eV), and log10 of the rate constant per second at 200, 300 and 400 °C. All are for the bare face, and count from reactants that lie apart, so crowding changes them. A rate is the constant times each reactant's coverage, and a landing's is for one site at its dose's pressure. The bonds and the prefactor are rev-vdW-DF2's, and the prefactor goes with the electronic barrier at 300 °C. The lists of fastest steps rank only scissions, chosen transfers and desorption, and not additions or most other reverse steps, which may be faster.", "cycle": {"simulation": "rev-vdW-DF2's at 150 °C", "outcome": "self-limited growth, off the film's composition", "its last cycle's balance for each Ni atom, to two figures, without traces but with side reactions, which an endless supply of gas can make huge": "NiCp(NO)(g) + 0.67 Si3H8(g) → NiSi2(s) + CpH(g) + 2.2 H2(g) + NO(g)", "route": "One closed route along that cycle's net flows, for one unit of NiSi2. Others run beside it, so its net reaction needn't be the balance.", "net": {"reaction": "NiCp(NO)(g) + 2/3 Si3H8(g) → NiSi2(s) + CpH(g) + 13/6 H2(g) + NO(g)", "electronic energy, and free energy at 200, 300 and 400 °C with each gas at 1 bar, in eV": {"rev-vdW-DF2": [-0.52, -1.93, -2.21, -2.48], "r²SCAN+rVV10": [-0.73, -2.14, -2.41, -2.69], "optB88-vdW": [-0.3, -1.72, -1.99, -2.26], "RPBE": [-0.09, -1.5, -1.78, -2.05]}, "agreement": "The functionals agree on the sign at 300 °C, where they differ by up to 0.63 eV, or 30% of its mean size.", "by_other_methods": {"about": "Enthalpy at 298 K, partly from measurement. The gases and the solid's free atoms are in each method, in Gaussians, with rev-vdW-DF2's vibrations. The atoms condense by their elements' measured enthalpies of sublimation (CRC Handbook, 2000), and a compound forms from its elements in rev-vdW-DF2. It has no spin–orbit coupling, whose lowering of a heavy atom would put deposition further downhill. No rate or simulation uses it. Against the tabulated enthalpies of 12 reductions of gaseous halides and oxides by H₂, the mean absolute error was 0.46 eV (20% of the mean size) in ωB97M-V, 0.55 (23%) in ωB97M(2) and 0.35 (15%) in CCSD(T). So ωB97M-V missed our pass mark (0.5 eV and 15%). On the 26 reactions by which the slabs' methods were checked, the mean absolute error was 0.72 eV (21% of the mean size) in ωB97M-V, 0.85 (25%) in ωB97M(2) and 0.32 (9.4%) in CCSD(T). On the 3 that burn ligands, the mean absolute error was 1.68 eV (2.7% of the mean size) in ωB97M-V, 1.68 (2.7%) in ωB97M(2) and 0.32 (2.1%) in CCSD(T) (on the 1 that gave a value). No scored case had Rh or Ir. The double hybrid ωB97M(2) can break down on Ni and Co complexes: it gives 4.0 eV for Ni(CO)4 → Ni + 4 CO, over twice CCSD(T)'s 1.9. No scored case had Co.", "enthalpy_at_25_°C_eV": {"CCSD(T)": -0.96, "ωB97M-V": -2.13, "ωB97M(2)": -0.38}}}, "doses": [{"dose": "NiCp(NO)", "sum": "NiCp(NO)(g) + 2 Si* → NiSi2(s) + 2/3 CpH(g) + 1/3 cyclo[CCCHCHCH]* + NO(g)", "steps": [{"step": "NiCp(NO)(g) → NiCp(NO)*", "rev-vdW-DF2": [-2.93, 0.0, 3.8, 3.8, 3.7], "r²SCAN+rVV10": [-3.27, 0.0, 3.8, 3.8, 3.7], "optB88-vdW": [-2.87, 0.0, 3.8, 3.8, 3.7], "RPBE": [-1.34, 0.0, 3.8, 3.8, 3.7]}, {"step": "NiCp(NO)* → Ni(cyclo[CCHCHCHCH])(NO)* + H*", "times": "1/3", "rev-vdW-DF2": [0.84, 1.07, 4.0, 5.7, 6.9], "r²SCAN+rVV10": [0.9, 1.05, 4.2, 5.9, 7.1], "optB88-vdW": [0.91, 1.21, 2.6, 4.5, 5.9], "RPBE": [0.86, 1.22, 2.5, 4.4, 5.8], "bonds_at_the_saddle": "C–H 1.90 Å", "log10_prefactor": 15.1}, {"step": "Ni(cyclo[CCHCHCHCH])(NO)* → Ni(NO)* + cyclo[CCHCHCHCH]*", "times": "1/3", "rev-vdW-DF2": [0.06, 0.6, 6.7, 7.8, 8.6], "r²SCAN+rVV10": [-0.05, 0.57, 7.1, 8.1, 8.8], "optB88-vdW": [0.09, 0.65, 6.2, 7.4, 8.2], "RPBE": [-0.16, 0.57, 7.0, 8.0, 8.8], "bonds_at_the_saddle": "Ni–C 2.66 Å", "log10_prefactor": 13.1}, {"step": "cyclo[CCHCHCHCH]* → cyclo[CCCHCHCH]* + H*", "times": "1/3", "rev-vdW-DF2": [0.2, 0.76, 6.9, 8.1, 8.9], "r²SCAN+rVV10": [0.19, 0.83, 6.1, 7.4, 8.3], "optB88-vdW": [0.21, 0.79, 6.6, 7.8, 8.7], "RPBE": [0.29, 0.81, 6.4, 7.7, 8.5], "bonds_at_the_saddle": "C–H 1.85 Å", "log10_prefactor": 14.8}, {"step": "NiCp(NO)* + H* → Ni(NO)* + CpH*", "times": "2/3", "note": "Its top is the highest of several saddles.", "rev-vdW-DF2": [-0.12, 0.57, 6.6, 7.6, 8.4], "r²SCAN+rVV10": [-0.08, 0.57, 6.6, 7.6, 8.4], "optB88-vdW": [-0.18, 0.62, 6.1, 7.3, 8.1], "RPBE": [-0.39, 0.61, 6.2, 7.4, 8.1], "bonds_at_the_saddle": "Ni–C 2.02 Å, C–H 1.46 Å", "log10_prefactor": 12.7}, {"step": "CpH* → CpH(g)", "times": "2/3", "rev-vdW-DF2": [2.15, 2.15, -4.3, -0.4, 2.2], "r²SCAN+rVV10": [2.41, 2.41, -7.1, -2.7, 0.3], "optB88-vdW": [2.06, 2.06, -3.3, 0.3, 2.9], "RPBE": [0.99, 0.99, 8.1, 9.8, 10.9], "log10_prefactor": 18.5}, {"step": "Ni(NO)* → Ni* + NO*", "rev-vdW-DF2": [0.09, 0.39, 7.7, 8.4, 8.9], "r²SCAN+rVV10": [0.12, 0.4, 7.7, 8.4, 8.9], "optB88-vdW": [0.09, 0.37, 8.0, 8.7, 9.1], "RPBE": [0.08, 0.5, 6.5, 7.4, 8.1], "bonds_at_the_saddle": "Ni–O 2.51 Å", "log10_prefactor": 11.9}, {"step": "NO* → NO(g)", "rev-vdW-DF2": [2.17, 2.17, -6.6, -2.7, 0.0], "r²SCAN+rVV10": [2.19, 2.19, -6.8, -2.9, -0.2], "optB88-vdW": [2.08, 2.08, -5.6, -1.9, 0.7], "RPBE": [1.77, 1.77, -2.3, 0.8, 3.0], "log10_prefactor": 16.4}, {"step": "Ni* → Ni(s)", "reaction_energy_eV": {"rev-vdW-DF2": -0.06, "r²SCAN+rVV10": -0.2, "optB88-vdW": -0.02, "RPBE": 0.08}}, {"step": "1/2 Ni(s) + Si* → 1/2 NiSi2(s)", "times": "2", "reaction_energy_eV": {"rev-vdW-DF2": -0.05, "r²SCAN+rVV10": -0.16, "optB88-vdW": -0.03, "RPBE": 0.04}}]}, {"dose": "Si3H8", "sum": "2/3 Si3H8(g) + 1/3 cyclo[CCCHCHCH]* → 1/3 CpH(g) + 13/6 H2(g) + 2 Si*", "steps": [{"step": "Si3H8(g) → Si3H8*", "times": "2/3", "rev-vdW-DF2": [-3.5, 0.0, 4.9, 4.9, 4.8], "r²SCAN+rVV10": [-3.94, 0.0, 4.9, 4.9, 4.8], "optB88-vdW": [-3.22, 0.0, 4.9, 4.9, 4.8], "RPBE": [-2.22, 0.0, 4.9, 4.9, 4.8]}, {"step": "Si3H8* → SiH3SiH2SiH2* + H*, with no saddle by assumption", "times": "2/3", "note": "Many starts of Si3H8* fell apart as they relaxed on the learned potential PET-MAD, so the simulation lets it split and rejoin with no saddle, beside any path that has one. DFT didn't test that.", "reaction_energy_eV": {"rev-vdW-DF2": -0.68, "r²SCAN+rVV10": -0.74, "optB88-vdW": -0.48, "RPBE": -0.65}}, {"step": "SiH3SiH2SiH2* → SiH2SiH2* + SiH3*", "times": "2/3", "rev-vdW-DF2": [-0.64, 0.18, 10.9, 11.2, 11.4], "r²SCAN+rVV10": [-0.84, 0.11, 11.6, 11.8, 11.9], "optB88-vdW": [-0.59, 0.23, 10.3, 10.7, 11.0], "RPBE": [-0.49, 0.28, 9.8, 10.3, 10.6], "bonds_at_the_saddle": "Si–Si 3.46 Å", "log10_prefactor": 12.7}, {"step": "SiH2SiH2* → 2 SiH2*", "times": "2/3", "rev-vdW-DF2": [0.06, 0.53, 7.5, 8.4, 9.1], "r²SCAN+rVV10": [-0.06, 0.48, 7.9, 8.8, 9.4], "optB88-vdW": [0.18, 0.58, 7.0, 8.0, 8.8], "RPBE": [0.16, 0.58, 7.0, 8.0, 8.8], "bonds_at_the_saddle": "Si–Si 2.90 Å", "log10_prefactor": 13.1}, {"step": "SiH3* → SiH2* + H*", "times": "2/3", "rev-vdW-DF2": [0.37, 0.37, 9.9, 10.5, 11.0], "r²SCAN+rVV10": [0.43, 0.43, 9.4, 10.1, 10.7], "optB88-vdW": [0.39, 0.41, 9.6, 10.3, 10.8], "RPBE": [0.35, 0.37, 9.9, 10.5, 11.0], "bonds_at_the_saddle": "Si–H 2.37 Å", "log10_prefactor": 13.8}, {"step": "SiH2* → SiH* + H*", "times": "2", "rev-vdW-DF2": [0.03, 0.34, 10.3, 10.8, 11.2], "r²SCAN+rVV10": [0.02, 0.41, 9.5, 10.2, 10.7], "optB88-vdW": [0.06, 0.37, 9.9, 10.5, 10.9], "RPBE": [-0.06, 0.3, 10.6, 11.1, 11.5], "bonds_at_the_saddle": "Si–H 2.30 Å", "log10_prefactor": 13.8}, {"step": "SiH* → Si* + H*", "times": "2", "rev-vdW-DF2": [-0.02, 0.22, 11.4, 11.7, 12.0], "r²SCAN+rVV10": [0.17, 0.29, 10.7, 11.1, 11.5], "optB88-vdW": [0.01, 0.29, 10.7, 11.2, 11.5], "RPBE": [-0.05, 0.37, 9.9, 10.5, 10.9], "bonds_at_the_saddle": "Si–H 1.91 Å", "log10_prefactor": 13.7}, {"step": "cyclo[CCCHCHCH]* + H* → cyclo[CCHCHCHCH]*", "times": "1/3", "rev-vdW-DF2": [-0.2, 0.56, 7.6, 8.6, 9.4], "r²SCAN+rVV10": [-0.19, 0.64, 6.7, 7.9, 8.8], "optB88-vdW": [-0.21, 0.58, 7.4, 8.4, 9.2], "RPBE": [-0.29, 0.52, 8.0, 9.0, 9.7], "bonds_at_the_saddle": "C–H 1.85 Å", "log10_prefactor": 13.6}, {"step": "cyclo[CCHCHCHCH]* + H* → (Cp)*", "times": "1/3", "rev-vdW-DF2": [-0.65, 0.37, 9.1, 9.8, 10.3], "r²SCAN+rVV10": [-0.5, 0.36, 9.2, 9.9, 10.4], "optB88-vdW": [-0.74, 0.37, 9.2, 9.9, 10.4], "RPBE": [-0.62, 0.44, 8.4, 9.2, 9.8], "bonds_at_the_saddle": "C–H 1.82 Å", "log10_prefactor": 13.1}, {"step": "(Cp)* + H* → CpH*", "times": "1/3", "rev-vdW-DF2": [-0.37, 0.68, 5.1, 6.4, 7.3], "r²SCAN+rVV10": [-0.43, 0.64, 5.4, 6.7, 7.5], "optB88-vdW": [-0.43, 0.73, 4.6, 5.9, 6.9], "RPBE": [-0.46, 0.71, 4.7, 6.1, 7.0], "bonds_at_the_saddle": "C–H 1.59 Å", "log10_prefactor": 12.3}, {"step": "CpH* → CpH(g)", "times": "1/3", "values": "as above"}, {"step": "2 H* → H2*", "times": "13/6", "rev-vdW-DF2": [-0.04, 0.4, 9.3, 10.1, 10.7], "r²SCAN+rVV10": [-0.05, 0.37, 9.7, 10.4, 10.9], "optB88-vdW": [-0.09, 0.4, 9.4, 10.2, 10.7], "RPBE": [-0.01, 0.47, 8.7, 9.6, 10.2], "bonds_at_the_saddle": "H–H 1.59 Å", "log10_prefactor": 13.7}, {"step": "H2* → H2(g)", "times": "13/6", "rev-vdW-DF2": [0.58, 0.58, 9.0, 9.9, 10.6], "r²SCAN+rVV10": [0.73, 0.73, 7.4, 8.6, 9.5], "optB88-vdW": [0.52, 0.52, 9.7, 10.5, 11.1], "RPBE": [0.37, 0.37, 11.2, 11.7, 12.1], "log10_prefactor": 15.0}]}]}, "competing_reactions": {"fastest_steps_of_each_reactant_and_ligand": {"NiCp(NO)*": [{"step": "NiCp(NO)* → Ni(Cp)* + NO*", "rev-vdW-DF2": [0.0, 0.61, 7.7, 8.8, 9.5], "r²SCAN+rVV10": [-0.01, 0.67, 7.0, 8.2, 9.1], "optB88-vdW": [0.02, 0.6, 7.7, 8.8, 9.6], "RPBE": [-0.16, 0.44, 9.4, 10.2, 10.8], "bonds_at_the_saddle": "Ni–N 3.31 Å", "log10_prefactor": 14.1}, {"step": "NiCp(NO)* + H* → Ni(NO)* + CpH*", "values": "as above"}, {"step": "NiCp(NO)* → Ni(cyclo[CCHCHCHCH])(NO)* + H*", "values": "as above"}, {"step": "NiCp(NO)* → NiCp(NO)(g)", "rev-vdW-DF2": [2.93, 2.93, -13.4, -8.0, -4.2], "r²SCAN+rVV10": [3.27, 3.27, -16.9, -10.9, -6.7], "optB88-vdW": [2.87, 2.87, -12.7, -7.4, -3.8], "RPBE": [1.34, 1.34, 3.6, 6.1, 7.7], "log10_prefactor": 17.8}], "Si3H8*": [{"step": "Si3H8* → SiH3SiH2* + SiH3*", "note": "Its lowest proposed path had no saddle. Any further barrier is the height of a pose on that path over the lowest one.", "rev-vdW-DF2": [-1.29, 0.0, 13.0, 13.1, 13.1], "r²SCAN+rVV10": [-1.56, 0.0, 13.0, 13.1, 13.1], "optB88-vdW": [-1.07, 0.0, 13.0, 13.1, 13.1], "RPBE": [-1.13, 0.0, 13.0, 13.1, 13.1], "log10_prefactor": 13.1}, {"step": "Si3H8* → SiH3SiH2SiH2* + H*", "rev-vdW-DF2": [-0.68, 0.02, 13.0, 13.1, 13.1], "r²SCAN+rVV10": [-0.74, 0.02, 13.0, 13.1, 13.1], "optB88-vdW": [-0.48, 0.03, 12.9, 13.0, 13.0], "RPBE": [-0.65, 0.03, 13.0, 13.0, 13.0], "bonds_at_the_saddle": "Si–H 2.10 Å", "log10_prefactor": 13.3}, {"step": "Si3H8* → SiH3SiHSiH3* + H*", "rev-vdW-DF2": [-0.78, 0.49, 8.8, 9.7, 10.3], "r²SCAN+rVV10": [-0.99, 0.52, 8.5, 9.4, 10.1], "optB88-vdW": [-0.46, 0.48, 8.9, 9.8, 10.4], "RPBE": [-0.66, 0.29, 10.9, 11.4, 11.8], "bonds_at_the_saddle": "Si–H 2.59 Å", "log10_prefactor": 14.0}, {"step": "Si3H8* → Si3H8(g)", "rev-vdW-DF2": [3.5, 3.5, -18.2, -11.7, -7.2], "r²SCAN+rVV10": [3.94, 3.94, -22.9, -15.6, -10.5], "optB88-vdW": [3.22, 3.22, -15.2, -9.2, -5.1], "RPBE": [2.22, 2.22, -4.6, -0.5, 2.4], "log10_prefactor": 19.0}], "(Cp)*": [{"step": "(Cp)* → cyclo[CCHCHCHCH]* + H*", "rev-vdW-DF2": [0.65, 1.02, 2.5, 4.3, 5.6], "r²SCAN+rVV10": [0.5, 0.87, 4.2, 5.7, 6.7], "optB88-vdW": [0.74, 1.11, 1.6, 3.5, 4.9], "RPBE": [0.62, 1.07, 2.0, 3.9, 5.2], "bonds_at_the_saddle": "C–H 1.82 Å", "log10_prefactor": 13.3}, {"step": "(Cp)* → CHCHCHCHCH*", "rev-vdW-DF2": [0.86, 1.07, 1.0, 2.9, 4.3], "r²SCAN+rVV10": [0.86, 1.11, 0.6, 2.6, 4.0], "optB88-vdW": [0.87, 1.1, 0.7, 2.7, 4.1], "RPBE": [0.92, 1.13, 0.4, 2.4, 3.9], "bonds_at_the_saddle": "C–C 2.09 Å", "log10_prefactor": 12.4}], "NO*": [{"step": "NO* → N* + O*", "rev-vdW-DF2": [-1.4, 1.03, 1.5, 3.3, 4.6], "r²SCAN+rVV10": [-1.7, 0.96, 2.2, 3.9, 5.1], "optB88-vdW": [-1.48, 1.02, 1.5, 3.3, 4.6], "RPBE": [-0.91, 1.37, -2.2, 0.3, 2.0], "bonds_at_the_saddle": "N–O 1.53 Å", "log10_prefactor": 12.3}, {"step": "NO* → NO(g)", "values": "as above"}]}, "the_precursor_alone": {"about": "One dose and purge of the precursor on the clean face at 400 °C, in rev-vdW-DF2's simulation.", "gases_given_off_less_taken_up_per_nm2": {"NiCp(NO)(g)": -6.5, "NO(g)": 6.3, "H2(g)": 2.7, "CpH(g)": 2.2, "N2(g)": 0.1, "C2H2(g)": 0.0059}, "left_on_each_nm2": {"cyclo[CCCHCHCH]*": 3.5, "Ni*": 3.3, "cyclo[CH(Si)CHCHCHCH]*": 0.51, "CHCHC*": 0.23, "C2*": 0.22, "O*": 0.2}, "one_of_its_routes": "NiCp(NO)(g) → Ni* + 2/3 CpH(g) + 1/3 cyclo[CCCHCHCH]* + NO(g)", "steps": [{"step": "NiCp(NO)(g) → NiCp(NO)*", "values": "as above"}, {"step": "NiCp(NO)* → Ni(Cp)* + NO*", "times": "1/3", "values": "as above"}, {"step": "Ni(Cp)* → Ni(cyclo[CCHCHCHCH])* + H*", "times": "1/3", "rev-vdW-DF2": [0.58, 0.79, 6.1, 7.2, 8.1], "r²SCAN+rVV10": [0.54, 0.74, 6.5, 7.6, 8.4], "optB88-vdW": [0.72, 0.96, 4.2, 5.8, 6.8], "RPBE": [0.68, 0.96, 4.2, 5.7, 6.8], "bonds_at_the_saddle": "C–H 1.91 Å", "log10_prefactor": 14.2}, {"step": "Ni(cyclo[CCHCHCHCH])* → Ni* + cyclo[CCHCHCHCH]*", "times": "1/3", "rev-vdW-DF2": [0.41, 0.71, 4.7, 6.1, 7.0], "r²SCAN+rVV10": [0.43, 0.78, 4.0, 5.4, 6.5], "optB88-vdW": [0.34, 0.64, 5.4, 6.7, 7.5], "RPBE": [0.25, 0.64, 5.5, 6.7, 7.6], "bonds_at_the_saddle": "Ni–C 3.31 Å", "log10_prefactor": 12.3}, {"step": "cyclo[CCHCHCHCH]* → cyclo[CCCHCHCH]* + H*", "times": "1/3", "values": "as above"}, {"step": "NiCp(NO)* + H* → Ni(NO)* + CpH*", "times": "2/3", "values": "as above"}, {"step": "CpH* → CpH(g)", "times": "2/3", "values": "as above"}, {"step": "Ni(NO)* → Ni* + NO*", "times": "2/3", "values": "as above"}, {"step": "NO* → NO(g)", "values": "as above"}]}, "by_thermodynamics": {"about": "Each reactant's most favourable overall reaction by itself or with the film, whatever its rate, among the calculated solids and this network's gases, by rev-vdW-DF2's free energy at 300 °C.", "NiCp(NO)": {"reaction": "29/4 Ni2Si(s) + NiCp(NO)(g) → 1/2 Ni31Si12(s) + 1/4 Si3N4(s) + 1/2 SiO2(s) + 15/4 C(s) + 5/4 CH4(g)", "electronic energy, and free energy at 200, 300 and 400 °C with each gas at 1 bar, in eV": {"rev-vdW-DF2": [-7.29, -7.07, -7.02, -6.96], "r²SCAN+rVV10": [-7.96, -7.74, -7.69, -7.63], "optB88-vdW": [-7.83, -7.61, -7.56, -7.5], "RPBE": [-5.77, -5.54, -5.49, -5.44]}, "agreement": "The functionals agree on the sign at 300 °C, where they differ by up to 2.20 eV, or 32% of its mean size."}, "Si3H8": {"reaction": "3 Ni2Si(s) + Si3H8(g) → 6 NiSi(s) + 4 H2(g)", "electronic energy, and free energy at 200, 300 and 400 °C with each gas at 1 bar, in eV": {"rev-vdW-DF2": [-1.95, -3.32, -3.57, -3.83], "r²SCAN+rVV10": [-1.71, -3.09, -3.33, -3.59], "optB88-vdW": [-1.64, -3.01, -3.25, -3.51], "RPBE": [-1.15, -2.53, -2.77, -3.03]}, "agreement": "The functionals agree on the sign at 300 °C, where they differ by up to 0.80 eV, or 25% of its mean size."}}, "decomposition_in_the_gas": {"method": "Single points in Gaussian bases in our DFT code, on PBE0-D3(BJ) structures, for the single steps that a search with the learned potential OrbMol-v2 found likeliest. Saddles have transition-state theory's rates, and bonds that break without one a ceiling, from rejoining at every collision. The rates are for 10 Pa of the vapour in 100 Pa of N2, and are forward ones alone, so less is lost where the products rejoin. Surfaces, chains and routes of several steps aren't counted, and can be far faster. Against 5 measured rates of silanes' and aluminium alkyls' eliminations at high pressure, the rates were off by a mean factor of 18.1 in ωB97M-V, 19.8 in PBE0-D3(BJ) and 86.0 in r²SCAN-D4. As free-energy barriers, in ωB97M-V, 8 differences between them of over 0.2 eV (0.68 on average) were 29% off, and 100% had the right sign. So ωB97M-V missed our pass mark (tenfold, with differences under 50% off and 85% right in sign). No transition metal's rate was checked, nor the slowing at low pressure. These rates aren't in the simulation.", "NiCp(NO)": {"fastest_at_400_°C": "NiCp(NO) → NiCp + NO", "doubts": ["Some of these results are doubtful; see the notes after them."], "log10 of a ceiling on the calculated channels' forward rate per second at 200, 300 and 400 °C": {"ωB97M-V": [-5.5, -1.3, 1.3], "PBE0-D3(BJ)": [-10.2, -5.0, -1.4], "r²SCAN-D4": [-22.2, -14.8, -9.7], "ωB97M(2)": [-17.9, -11.3, -6.7], "CCSD(T)": [-17.3, -10.8, -6.3]}, "notes_on_the_results": {"doubts": ["ωB97M-V's energy of NiCp(NO) → NiCp + NO is 108 kJ/mol below CCSD(T)'s 351 (both electronic), so the main value is unsure."]}}, "Si3H8": {"fastest_at_400_°C": "Si3H8 → SiH3SiH + SiH4", "log10 of a ceiling on the calculated channels' forward rate per second at 200, 300 and 400 °C": {"ωB97M-V": [-6.4, -2.3, 0.6], "PBE0-D3(BJ)": [-8.8, -4.2, -1.2], "r²SCAN-D4": [-8.9, -4.2, -1.1], "ωB97M(2)": [-6.9, -2.7, 0.2], "CCSD(T)": [-7.0, -2.7, 0.2]}}}}, "simulated_growth": {"about": "Simulated every 25 °C. Growth is the metal's atoms a nm² in the last cycle, and counts from 0.15. It's unlimited, as in chemical vapour deposition, if it's over 30 or if a dose of the precursor by itself still deposits over a quarter as much after 200 to 1,900 s of it, on the shared steps, which lack any traps or routes that this cycle's add. That deposit may then still be changing, by tenfold or more. What one reactant deposits otherwise is named at about that share, and etching is a net loss of the metal. Such rates assume an endless supply of gas. Self-limited growth needn't be saturated, since the cycle may clear the residues that stop a reactant by itself. A window is where growth is self-limited, the metal's share of the deposit is within 9 at.% of the film's, the precursor doesn't go on depositing with its residues, and no foreign solid is named. One is named only if it's favoured at the end of every dose (in unlimited growth, of the precursor's), among the elements and the incomplete set of compounds, nearly all binary, that were calculated. The face also has to hold over one atom a nm² of each of its foreign elements, even if only in whole ligands, so a solid may be favoured within a window too. Of several, the one that gains most for each of its atoms is named, though another may be more stable. Where the cycles swing, and no solid passes that test in all of them, one that passes it in over half of them is named. Wherever growth passed those tests as self-limited, up to five cycles were also run with the precursor's dose 100 times as long, and likewise with that of any co-reactant with Al or Zn. The precursor's part of a deposit is its metal, and that co-reactant's is all the rest. Unless that part was then under 4.5 atoms a nm², or under 7.5 times the usual growth, whole runs followed with the dose 10 and 100 times as long, and one that swings gives its mean. A rise from one length to the next is steep if each usual dose's length adds over 0.15 atoms a nm², and over a quarter of the usual growth. Growth doesn't count as self-limited where that part passes 45 atoms a nm² (80 for the precursor on a metal, with a co-reactant of Si or B, or with one of Al or Zn where the precursor alone deposits under 0.15) with or after a steep rise, even if it then levels off. Where the hundredfold dose gave under 45, but over 13.5 and over 22.5 times the usual growth, a dose 1,000 times as long was run too, which counts only if its own rise is steep. All those runs start from the clean face, which a longer dose can poison sooner, so a rise can be missed. The amounts are given up to 400 °C, and not for the further runs. All four functionals put every checked deposition from a halide, a carbonyl or RuO4 too far uphill, by about half of its enthalpy's mean size, so a lack of growth, or etching, may be false even where they agree.", "doubt": "As the precursor lands, a ligand already lets go of much of its hold on the metal, so its binding includes that, and its first barriers aren't those of the whole molecule. Whether a search finds such a form is partly chance, and can make similar precursors' binding differ by over 2 eV. The precursor's carbon has no sink in the model's main runs, so any that stays shuts the face, and limits the growth by assumption. A lack of deposition by the precursor alone, or a window's upper end, is therefore no sign that it's stable. In the other limit, if its carbon can also become graphite with no barrier, which may be too easy, the precursor alone first goes on depositing at 475 °C in rev-vdW-DF2. Only bare C atoms and chains become graphite, so any other fragments can jam the face, and delay that by over 100 K. Near or below the simulated amounts of Si*, DFT's layers rebuild the face or react, so their saturation is unsure, and a real face may go on reacting.", "rev-vdW-DF2": {"outcomes": {"50 to 100 °C": "self-limited growth, off the film's composition, with solid Si3N4 favoured", "125 to 200 °C": "self-limited growth, off the film's composition", "225 °C": "self-limited growth, off the film's composition, with solid SiC favoured", "250 to 300 °C": "no growth of Ni2Si, with solid SiC favoured", "325 to 450 °C": "no growth of Ni2Si, with solid C favoured", "475 to 625 °C": "self-limited growth, off the film's composition, with solid C favoured", "650 °C": "no growth of Ni2Si, with solid C favoured"}, "°C": [100, 150, 200, 250, 300, 350, 400], "Ni in a cycle": [1.8, 0.42, 4.1, 0, 0, 0, 0], "Si in a cycle": [3.6, 0.84, 8.1, 0, 0, 0, 0.0073], "Ni from the precursor alone, with no sink for its carbon": [0.015, 0.015, 0, 0, 0, 0, 0], "Ni from the precursor alone, if its residues can form solids, and its carbon graphite, with no barrier": [0.015, 0.015, 0, 0, 0, 0, 0.02], "atoms a nm² in a cycle with longer doses of NiCp(NO)": {"125 °C": {"times as long": [1, 10, 100], "Ni": [0.45, 1.6, 6.0], "Si": [0.91, 3.2, 12]}, "150 °C": {"times as long": [1, 10, 100], "Ni": [0.42, 5.5, 6.4], "Si": [0.84, 11, 13]}}, "still_changing_in_the_last_cycle": "125 °C", "earlier_cycles_that_did_grow_where_the_last_doesn't,_if_ten_or_more": {"250 °C": 14}, "where_the_layer_swings_from_cycle_to_cycle_so_that_the_last_ones'_mean_is_given": "400 °C", "C left in broken ligands by its first dose": [0.98, 4.1, 9.4, 19, 20, 22, 21]}, "r²SCAN+rVV10": {"outcomes": {"50 to 125 °C": "self-limited growth, off the film's composition, with solid Si3N4 favoured", "150 to 175 °C": "self-limited growth, off the film's composition, with solid SiO2 favoured", "200 °C": "self-limited growth, off the film's composition", "225 to 300 °C": "self-limited growth, off the film's composition, with solid SiC favoured", "325 to 400 °C": "no growth of Ni2Si, with solid SiC favoured", "425 to 450 °C": "no growth of Ni2Si, with solid C favoured", "475 to 650 °C": "self-limited growth, off the film's composition, with solid C favoured"}, "°C": [100, 150, 200, 250, 300, 350, 400], "Ni in a cycle": [1.4, 1.4, 6.7, 6.5, 4.8, 0, 0], "Si in a cycle": [2.8, 2.9, 13, 13, 9.6, 0, 0.0052], "Ni from the precursor alone, with no sink for its carbon": [0.0093, 0.027, 0, 0, 0, 0, 0], "Ni from the precursor alone, if its residues can form solids, and its carbon graphite, with no barrier": [0.0093, 0.027, 0, 0, 0, 0, 0.0099], "still_changing_in_the_last_cycle": "125 to 150 and 400 to 425 °C", "earlier_cycles_that_did_grow_where_the_last_doesn't,_if_ten_or_more": {"325 °C": 42, "350 °C": 11}, "C left in broken ligands by its first dose": [0.25, 1.7, 10, 19, 20, 20, 20]}, "optB88-vdW": {"outcomes": {"50 to 100 °C": "self-limited growth, off the film's composition, with solid Si3N4 favoured", "125 to 150 °C": "no growth of Ni2Si", "175 °C": "no growth of Ni2Si, with solid SiO2 favoured", "200 to 225 °C": "no growth of Ni2Si", "250 to 375 °C": "no growth of Ni2Si, with solid SiC favoured", "400 to 650 °C": "no growth of Ni2Si, with solid C favoured"}, "°C": [100, 150, 200, 250, 300, 350, 400], "Ni in a cycle": [1.5, 0, 0, 0, 0, 0, 0], "Si in a cycle": [3.0, 0, 0, 0, 0, 0, 0], "Ni from the precursor alone, with no sink for its carbon": [0, 0.025, 0, 0, 0, 0, 0], "Ni from the precursor alone, if its residues can form solids, and its carbon graphite, with no barrier": [0, 0.025, 0, 0, 0, 0, 0.017], "still_changing_in_the_last_cycle": "500 to 525 °C", "C left in broken ligands by its first dose": [1.8, 4.6, 6.3, 18, 22, 21, 21]}, "RPBE": {"outcomes": {"50 °C": "no growth of Ni2Si, with solid Si3N4 favoured", "75 to 150 °C": "no growth of Ni2Si", "175 to 200 °C": "no growth of Ni2Si, with solid SiC favoured", "225 to 650 °C": "no growth of Ni2Si, with solid C favoured"}, "°C": [100, 150, 200, 250, 300, 350, 400], "Ni in a cycle": [0, 0, 0, 0, 0, 0, 0], "Si in a cycle": [0, 0, 0, 0, 0, 0, 0], "Ni from the precursor alone, with no sink for its carbon": [0, 0, 0, 0, 0, 0, 0], "Ni from the precursor alone, if its residues can form solids, and its carbon graphite, with no barrier": [0, 0, 0, 0, 0, 0.0056, 0], "still_changing_in_the_last_cycle": "100 °C", "C left in broken ligands by its first dose": [1.3, 5.0, 7.8, 10, 11, 11, 11], "at_400_°C_where_the_cycles_give_no_growth": {"left_on_each_nm2": {"Si*": 15, "C2*": 2.4, "CHCHC*": 1.9, "cyclo[CCCHCHCH]*": 0.78}, "most_limiting_step": "CHC* + H* → C2H2*, in the dose and purge of Si3H8. Its barrier on the bare face is 0.65 eV. Made ten times faster both ways, it raises the growth a few cycles later from 0.0015 to 0.0028, the most of 2 tried that pile up no residue. Over the last 20 of 200 more cycles the mean growth is 0.0032 with that haste, and 0.00047 without."}}, "rev-vdW-DF2, if every adsorbate crowds every other": {"50 to 500 °C": "no growth of Ni2Si", "525 to 650 °C": "no growth of Ni2Si; the precursor by itself deposits more if its residues can form Ni3C (which is unstable to its elements at 300 °C, and so stands for an impure film)"}}, "one_simulated_cycle": {"about": "Cycle 100 of rev-vdW-DF2's simulation at 150 °C, on each nm². Only the largest amounts are given.", "doses": [{"dose": "NiCp(NO)", "gases_given_off_less_taken_up": {"NiCp(NO)(g)": -0.42, "NO(g)": 0.42, "CpH(g)": 0.19, "H2(g)": 0.071}, "left_after_its_purge": {"Si*": 14, "cyclo[CCCHCHCH]*": 3.3, "O*": 0.14, "cyclo[CH(Si)CHCHCHCH]*": 0.064}, "change_in_solids": {"NiSi2(s)": 0.41}}, {"dose": "Si3H8", "gases_given_off_less_taken_up": {"H2(g)": 0.84, "Si3H8(g)": -0.28, "CpH(g)": 0.23}, "left_after_its_purge": {"Si*": 15, "cyclo[CCCHCHCH]*": 3.1, "O*": 0.14}, "change_in_solids": {}}]}, "simulated_window_up_to_400_°C": {"rev-vdW-DF2": "none", "r²SCAN+rVV10": "none", "optB88-vdW": "none", "RPBE": "none", "agreement": "No functional has one.", "rev-vdW-DF2, if every adsorbate crowds every other": "none", "self-limited growth, without the window's other conditions": {"rev-vdW-DF2": "50 to 225 °C", "r²SCAN+rVV10": "50 to 300 °C", "optB88-vdW": "50 to 100 °C", "RPBE": "none"}}}